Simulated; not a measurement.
{"formula": "Ca2MnPd7P3", "space_group": "I-4m2", "property": "orbital make-up of the electronic states", "method": {"name": "r²SCAN, with Löwdin's projections of the states", "program": "our DFT code", "known_error": "In our tests on 61 crystals, our DFT code and VASP agreed within 0.05 eV on a centre and 1 point on a share nine times in ten, but another choice of orbitals often changes a share by 10 to 60% of itself, and typically moves a centre by 0.1 eV, or by 0.3 for an early metal's d and 0.7 for a metal's p."}, "notes": ["Our DFT code projects the states on free atoms' orbitals, made orthogonal by Löwdin's method, and our own script averages over energy, so counts and shares are approximate.", "A shell's centre is the mean energy of the middle 80% of its filled states, over all its element's atoms, and its marks are the means around their 10% and 90% points. Its count includes its share of the bonds, so a formally empty shell has one too.", "Energies are from the Fermi level, and states are counted down to −12 eV, or −17 for P 3p. A shell may have gaps between its marks, so its centre is a mean and needn't be a level. Weight in a distant band can pull a mark far out, and the centre too.", "Densities of states are of both spins, and are converged to about 5%, except beside narrow peaks and in dips. Those at the Fermi level are averaged over about 0.1 eV, so beside a steep edge they take in its tail.", "The rest of the states lies in shells that aren't named, such as most elements' outer s, or in no orbital, as between the atoms. Most metals' empty p shells aren't projected on, so their neighbours' counts and shares take in part of that weight.", "The empty d shell of Ca is projected on for the shares, and not for the counts.", "The d shell of Ca is wide enough to take in part of the neighbours' states, so its weight at the Fermi level can be too high.", "The remaining notes are on the crystal's structure and ground state.", "r²SCAN can give a metal moments that are too large, or that the real one lacks, and can choose the wrong order."], "caution": "The crystal's structure or ground state is in some doubt; see the notes after the results.", "values": {"filled_shells": {"Mn 3d": {"electrons_per_atom": 5.4, "centre_eV": -3.12, "lower_mark_eV": -4.6, "upper_mark_eV": -1.4}, "Pd 4d": {"electrons_per_atom": 9.3, "centre_eV": -3.32, "lower_mark_eV": -5.4, "upper_mark_eV": -1.5}, "P 3p": {"electrons_per_atom": 3.9, "centre_eV": -4.02, "lower_mark_eV": -6.1, "upper_mark_eV": -0.6}}, "states_at_the_fermi_level_per_eV_per_atom": 0.33, "mean_states_per_eV_per_atom_in_ranges_from_the_fermi_level": {"−1.5 to 0 eV": 0.58, "−0.3 to 0 eV": 0.44, "0 to 0.3 eV": 0.33, "0 to 1.5 eV": 0.3}, "shares_at_the_fermi_level_percent": {"Pd 4d": 45, "P 3p": 31, "Ca 3d": 7, "Mn 3d": 3, "the rest": 15}, "states_at_the_fermi_level_per_eV_per_atom_of_its_element": {"Ca 3d": 0.16, "Mn 3d": 0.11, "Pd 4d": 0.28, "P 3p": 0.44}}, "structure": {"cell": {"a": 4.084, "c": 26.231}, "sites": [["Ca", "4e", 0, 0, 0.1642], ["Mn", "2a", 0, 0, 0], ["Pd", "2b", 0, 0, 0.5], ["Pd", "4e", 0, 0, 0.2907], ["Pd", "4f", 0, 0.5, 0.0717], ["Pd", "4f", 0, 0.5, 0.5727], ["P", "2c", 0, 0.5, 0.25], ["P", "4e", 0, 0, 0.3793]], "relaxed_in": "r²SCAN", "starting_structure": "a calculated one, made by putting other elements into a structure from the Materials Project or the Crystallography Open Database and relaxing it with the learned potential PET-OMat"}, "ground_state": {"method": "r²SCAN", "program": "our DFT code", "energy_above_hull_meV_per_atom": 0, "magnetic_order": "antiferromagnetic", "kind_of_order_is_decided_in_this_method": false}, "notes_on_the_results": {"notes": ["Within 1.5 eV of the Fermi level the density of states, per eV and atom and averaged over about 0.1 eV, is highest (0.91) at −1.35 eV. Within 1.5 eV of the Fermi level it is lowest (0.24) at +1.10 eV.", "The remaining notes are on the crystal's structure and ground state.", "The magnetic order is undecided, since the lowest states are too close to rank with confidence."]}, "run_times": {"this_property": ["Our DFT code, r²SCAN single point with density of states, 2 runs (26 atoms, 243 k-points, 768-point k-mesh for the density of states, spin-polarised): 2.5 to 3.3 min each on 16 vCPUs (AMD EPYC).", "Of these, the runs added for the analysis of the shells (methods run: r²SCAN) used 53 vCPU-minutes.", "Of these, the runs added for the analysis of the Fermi level (methods run: r²SCAN) used 40 vCPU-minutes.", "A calculation may also rest on runs that weren't added for it."]}}